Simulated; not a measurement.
{"formula": "TlSbSe2", "space_group": "P2_1/m", "property": "Mössbauer parameters", "of": {"nucleus": "121Sb"}, "method": {"name": "r²SCAN+rVV10", "program": "dft", "known_error": "In our tests its isomer shifts missed 16 measured ones by 0.5 mm/s on average, and its quadrupole couplings missed 83 measured ones of various elements, three of them Sb's, by 10% in the median."}, "notes": ["The parameters are for atoms at rest. Velocities are for the γ ray of 37.13 keV. The coupling is eQVzz, for the ground level's tabulated quadrupole moment Q of −543 mb (Stone, IAEA, INDC(NDS)-0833, 2021). A site's number counts its element's sites in the structure's order.", "The isomer shift is against InSb, from the density at the nucleus by a straight line that is fitted to the measured shifts of 16 sites. In our tests that line put InSb itself at +0.47 mm/s, and not at zero. How well it ranks similar crystals hasn't been tested.", "Spin–orbit coupling is left out, which can move the gradients at and beside Tl and Sb. In our tests it moved some heavy elements' by next to nothing, and Bi's in Bi₂Se₃ by over half.", "The remaining notes are on the crystal's structure and ground state.", "Without spin–orbit coupling, a narrow gap in r²SCAN+rVV10 of a compound of Sb, Te, Hg or Tl can be too wide as well as too narrow."], "values": {"sites": {"Sb1": {"isomer_shift_mm_per_s": -5.68, "quadrupole_coupling_mm_per_s": 7.35, "Vzz_1e21_V_per_m2": -16.8, "asymmetry": 0.03, "Vzz_axis": "along c"}, "Sb2": {"isomer_shift_mm_per_s": -5.9, "quadrupole_coupling_mm_per_s": 7.82, "Vzz_1e21_V_per_m2": -17.8, "asymmetry": 0.0, "Vzz_axis": "at 17° to its shortest bond (to Se)"}}, "mean_isomer_shift_mm_per_s": -5.79}, "structure": {"cell": {"a": 9.125, "b": 4.1, "c": 12.734, "beta": 109.8}, "sites": [["Tl", "2e", 0.0551, 0.25, 0.3558], ["Tl", "2e", 0.6862, 0.25, 0.1416], ["Sb", "2e", 0.1876, 0.25, 0.1106], ["Sb", "2e", 0.5818, 0.25, 0.3894], ["Se", "2e", 0.0603, 0.25, 0.8954], ["Se", "2e", 0.2073, 0.25, 0.6067], ["Se", "2e", 0.6065, 0.25, 0.8852], ["Se", "2e", 0.6541, 0.25, 0.6049]], "relaxed_in": "r²SCAN+rVV10", "starting_structure": "a measured one from the Crystallography Open Database"}, "ground_state": {"method": "r²SCAN+rVV10", "program": "dft", "energy_above_hull_meV_per_atom": 0, "magnetic_order": "none"}, "notes_on_the_results": {"notes": ["By Löwdin's projections, Sb1's valence shell holds 1.85 s and 2.51 p electrons, of which the p orbital along the axis of Vzz holds 0.90 electrons, and the two across it 0.80 each on average; Sb2's valence shell holds 1.86 s and 2.49 p electrons, of which the p orbital along the axis of Vzz holds 0.90 electrons, and the two across it 0.80 each on average. These counts move charge from anions to cations, so they compare only between sites with like neighbours, and to about 0.03 electron. In our tests an imbalance of under 0.2 electron followed the gradient poorly. In a few test crystals an s electron was worth about −19 mm/s of shift, and a p electron +1.", "The remaining notes are on the crystal's structure and ground state.", "The crystal's relaxation began in space group P2_1 with 16 atoms in the primitive cell, and ended within 0.03 Å of the higher symmetry of space group P2_1/m."]}, "run_times": {"this_property": ["r²SCAN+rVV10 single point with electric field gradients (16 atoms, 96 k-points): 24 s on 16 vCPUs (AMD EPYC).", "r²SCAN+rVV10 single point (16 atoms, 96 k-points): 31 s on 16 vCPUs (AMD EPYC).", "Together these used 15 vCPU-minutes."]}}